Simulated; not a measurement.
{"formula": "C16H13BrO4", "space_group": "P-1", "property": "orbital make-up of the electronic states", "method": {"name": "r²SCAN+rVV10, with Löwdin's projections of the states", "program": "our DFT code", "known_error": "In our tests on 61 crystals, our DFT code and VASP agreed within 0.05 eV on a centre and 1 point on a share nine times in ten, but another choice of orbitals often changes a share by 10 to 60% of itself, and typically moves a centre by 0.1 eV, or by 0.3 for an early metal's d and 0.7 for a metal's p."}, "notes": ["Our DFT code projects the states on free atoms' orbitals, made orthogonal by Löwdin's method, and our own script averages over energy, so counts and shares are approximate.", "A shell's centre is the mean energy of the middle 80% of its filled states, over all its element's atoms, and its marks are the means around their 10% and 90% points. Its count includes its share of the bonds, so a formally empty shell has one too.", "What a shell has below the lowest energy that is counted, as in the 2s bands of N, O and F, is left out, so its count can be short.", "Energies are from the valence-band top, and states are counted down to −12 eV. A shell may have gaps between its marks, so its centre is a mean and needn't be a level. Weight in a distant band can pull a mark far out, and the centre too.", "The shares of the highest filled and the lowest empty state are means over any states that are degenerate with them. Those within 0.3 eV can differ, since a flatter band nearby can outweigh that state.", "The rest of the states lies in shells that aren't named, such as most elements' outer s, or in no orbital, as between the atoms.", "These states are calculated without spin–orbit coupling, which would split Br 4p.", "The remaining notes are on the crystal's structure and ground state.", "In a crystal of molecules, the gap in r²SCAN+rVV10 was typically 35 to 45% narrower than by G₀W₀ in our tests."], "structure": {"cell": {"a": 7.842, "b": 7.643, "c": 11.152, "alpha": 86.99, "beta": 84.32, "gamma": 89.9}, "sites": [["C", "2i", 0.0287, 0.1281, 0.3485], ["C", "2i", 0.0451, 0.2317, 0.4455], ["C", "2i", 0.0583, 0.7631, 0.0154], ["C", "2i", 0.0863, 0.5244, 0.1636], ["C", "2i", 0.083, 0.4565, 0.7924], ["C", "2i", 0.1028, 0.7126, 0.4887], ["C", "2i", 0.1112, 0.2185, 0.9396], ["C", "2i", 0.1307, 0.9222, 0.683], ["C", "2i", 0.1593, 0.6357, 0.0686], ["C", "2i", 0.1833, 0.3256, 0.8426], ["C", "2i", 0.2647, 0.7596, 0.5192], ["C", "2i", 0.2771, 0.8655, 0.6165], ["C", "2i", 0.3601, 0.2918, 0.7936], ["C", "2i", 0.4086, 0.7283, 0.9427], ["C", "2i", 0.4072, 0.6034, 0.3374], ["C", "2i", 0.4241, 0.7061, 0.4487], ["H", "2i", 0.0894, 0.6341, 0.4119], ["H", "2i", 0.1104, 0.8451, 0.9387], ["H", "2i", 0.1403, 1.0069, 0.7568], ["H", "2i", 0.1385, 0.5414, 0.7179], ["H", "2i", 0.1653, 0.4227, 0.2006], ["H", "2i", 0.1703, 0.2635, 0.4716], ["H", "2i", 0.1906, 0.121, 0.9807], ["H", "2i", 0.3258, 0.6741, 0.2775], ["H", "2i", 0.3516, 0.4748, 0.3643], ["H", "2i", 0.3526, 0.7165, 0.8575], ["H", "2i", 0.4025, 0.9048, 0.6387], ["H", "2i", 0.3994, 0.8634, 0.9702], ["H", "2i", 0.4582, 0.3124, 0.0677], ["O", "2i", 0.3266, 0.6105, 0.0345], ["O", "2i", 0.4294, 0.4285, 0.7237], ["O", "2i", 0.4373, 0.1564, 0.8124], ["O", "2i", 0.4346, 0.2577, 0.5229], ["Br", "2i", 0.2301, 0.0491, 0.259]], "relaxed_in": "r²SCAN+rVV10", "starting_structure": "a measured one from the Crystallography Open Database"}, "values": {"filled_shells": {"C 2p": {"electrons_per_atom": 2.7, "centre_eV": -5.07, "lower_mark_eV": -9.4, "upper_mark_eV": -1.2}, "H 1s": {"electrons_per_atom": 0.7, "centre_eV": -5.69, "lower_mark_eV": -9.6, "upper_mark_eV": -3.0}, "O 2p": {"electrons_per_atom": 4.4, "centre_eV": -4.02, "lower_mark_eV": -7.8, "upper_mark_eV": -0.9}, "Br 4p": {"electrons_per_atom": 5.0, "centre_eV": -2.46, "lower_mark_eV": -5.6, "upper_mark_eV": -0.9}}, "shares_within_0.3_eV_of_the_valence_band_top_percent": {"C 2p": 60, "O 2p": 34, "H 1s": 3, "Br 4p": 1, "the rest": 1}, "shares_within_0.3_eV_of_the_conduction_band_bottom_percent": {"C 2p": 73, "O 2p": 18, "H 1s": 3, "Br 4p": 2, "the rest": 4}, "shares_of_the_highest_filled_state_percent": {"C 2p": 60, "O 2p": 35, "H 1s": 3, "Br 4p": 1, "the rest": 1}, "shares_of_the_lowest_empty_state_percent": {"C 2p": 73, "O 2p": 18, "H 1s": 3, "Br 4p": 2, "the rest": 4}}, "ground_state": {"method": "r²SCAN+rVV10", "program": "our DFT code", "energy_above_hull_meV_per_atom": 237, "magnetic_order": "none"}, "notes_on_the_results": {"notes": ["The remaining notes are on the crystal's structure and ground state.", "Its volume ends 7% smaller than in the measured structure from which it began. The calculation leaves out thermal and zero-point expansion."]}, "run_times": {"this_property": ["Our DFT code, r²SCAN+rVV10 single point with density of states (68 atoms, 48 k-points, 280-point k-mesh for the density of states): 4.7 min on 16 vCPUs (Intel Xeon)."]}}